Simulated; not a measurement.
{"formula": "SrAl4S7", "space_group": "Pmn2_1", "property": "lattice thermal conductivity", "of": {"temperature_K": 600}, "method": {"name": "the phonons' Boltzmann equation with three-phonon, four-phonon and isotope scattering, and wave-like tunnelling between branches, on forces from r²SCAN", "program": "The DFT code, phono3py 4.13 and FourPhonon 1.3, with our own scripts for the force constants", "known_error": "In our test of r²SCAN near 300 K on 7 crystals with such strongly damped phonons, it was typically a factor of 1.4 from the measured value, and mostly too low."}, "notes": ["The crystal is taken as perfectly ordered, and any mixing of its elements on one kind of site, as in a solid solution, would usually lower the conductivity, and greatly if their masses differ widely.", "The conductivity is a mean over directions, for the perfect lattice as it is at 0 K, whether or not that survives to this temperature.", "The force constants were fitted to the forces in 70 randomly displaced supercells, with Born charges found by perturbation theory with r²SCAN.", "The strongest bonds set the cubic forces' share, which says little of a loosely held atom.", "The carriers' medians are weighted by the heat that each mode carries, and that of the free path needn't be the product of the other two. These medians follow whichever modes still carry the heat, so more scattering can raise them.", "Branches are counted from the lowest at each wavevector.", "The phonons' mesh has 243 wavevectors, and a listed mode's share of the heat is that of all its equivalent wavevectors together. The modes nearest Γ also stand for the longer waves that the mesh misses, so their shares, and those of the lowest frequencies, depend on the mesh. The four-phonon rates are sampled at random, so the lifetime and share of a mode that is scattered mostly that way can be far off.", "Tunnelling between branches is in the conductivity, and is left out of the shares of the heat and of the medians.", "An element's sites are numbered in the order in which the structure lists them.", "Wavevectors q are in the reciprocal axes of the conventional cell.", "The remaining notes are on the crystal's structure and ground state.", "The gap in r²SCAN is typically 20 to 30% too narrow, by our tests."], "caution": "Some of these results are doubtful; see the notes after them.", "structure": {"cell": {"a": 14.989, "b": 6.253, "c": 5.93}, "sites": [["Sr", "2a", 0, 0.1087, 0], ["Al", "4b", 0.1196, 0.662, 0.3215], ["Al", "4b", 0.248, 0.1774, 0.3348], ["S", "2a", 0, 0.8427, 0.4415], ["S", "4b", 0.1164, 0.3177, 0.4188], ["S", "4b", 0.1196, 0.7047, 0.9458], ["S", "4b", 0.248, 0.826, 0.4465]], "relaxed_in": "r²SCAN", "starting_structure": "a calculated one from the Alexandria database"}, "values": {"conductivity_W_per_m_K": 0.73, "conductivity_by_axis_W_per_m_K": {"a": 0.58, "b": 0.79, "c": 0.81}, "isotopically_pure_conductivity_W_per_m_K": 0.73, "conductivity_in_100_nm_grains_W_per_m_K": 0.7, "conductivity_by_axis_within_one_100_nm_grain_W_per_m_K": {"a": 0.56, "b": 0.75, "c": 0.79}, "frequency_below_which_heat_is_carried_in_100_nm_grains_cm-1": {"50%": 109, "90%": 438}, "percent_of_heat_by_the_lowest_three_branches_in_100_nm_grains": 35, "lattice_thermal_diffusivity_mm2_per_s": 0.43, "isochoric_heat_capacity_MJ_per_m3_K": 1.71, "heat_carriers": {"median_free_path_nm": 1.1, "median_speed_km_per_s": 1.6, "median_lifetime_ps": 0.79, "percent_of_heat_capacity_that_carries_half_the_heat": 4.2}, "frequency_below_which_heat_is_carried_cm-1": {"50%": 89, "90%": 433}, "percent_of_heat_by_frequency_cm-1": {"0 to 50": 41, "50 to 100": 11, "100 to 150": 7, "150 to 200": 9, "200 to 250": 6, "250 to 300": 6, "300 to 350": 6, "350 to 400": 2, "400 to 450": 5, "450 to 500": 3, "over 500": 4}, "percent_of_heat_by_branch": {"1": 15, "2": 15, "3": 10, "4": 2, "5": 1, "6": 1, "7 to 72": 56}, "modes_that_carry_the_most_heat": [{"branch": 2, "at": "q = (1/3, 1/9, 0)", "equivalent_wavevectors": 4, "frequency_cm-1": 24, "speed_km_per_s": 2.4, "lifetime_ps": 10.0, "percent_of_heat": 3.2}, {"branch": 2, "at": "q = (0, 1/9, 0)", "equivalent_wavevectors": 2, "frequency_cm-1": 15, "speed_km_per_s": 2.5, "lifetime_ps": 17, "percent_of_heat": 2.8}, {"branch": 2, "at": "q = (0, 0, 1/9)", "equivalent_wavevectors": 2, "frequency_cm-1": 15, "speed_km_per_s": 2.3, "lifetime_ps": 17, "percent_of_heat": 2.5}, {"branch": 3, "at": "q = (0, 1/9, 0)", "equivalent_wavevectors": 2, "frequency_cm-1": 28, "speed_km_per_s": 4.3, "lifetime_ps": 4.3, "percent_of_heat": 2.1}, {"branch": 1, "at": "q = (0, 1/9, 1/9)", "equivalent_wavevectors": 4, "frequency_cm-1": 16, "speed_km_per_s": 2.3, "lifetime_ps": 8.0, "percent_of_heat": 2.1}, {"branch": 3, "at": "q = (0, 1/9, 1/9)", "equivalent_wavevectors": 4, "frequency_cm-1": 34, "speed_km_per_s": 3.5, "lifetime_ps": 3.3, "percent_of_heat": 2.1}, {"branch": 1, "at": "q = (0, 1/9, 0)", "equivalent_wavevectors": 2, "frequency_cm-1": 11, "speed_km_per_s": 2.0, "lifetime_ps": 18, "percent_of_heat": 1.9}, {"branch": 3, "at": "q = (0, 0, 1/9)", "equivalent_wavevectors": 2, "frequency_cm-1": 24, "speed_km_per_s": 3.4, "lifetime_ps": 5.3, "percent_of_heat": 1.8}], "heat_capacity_weighted_anharmonic_linewidth_percent_of_frequency": 6.8, "cubic_forces_at_classical_thermal_displacements_percent_of_harmonic": 24, "four_phonon_percent_of_heat_carrying_phonons_scattering": 23, "tunnelling_percent_of_conductivity": 49}, "ground_state": {"method": "r²SCAN", "program": "dft", "energy_above_hull_meV_per_atom": 42, "magnetic_order": "none"}, "notes_on_the_results": {"notes": ["The conductivity would be 19% higher without four-phonon scattering, and unchanged in the relaxation-time approximation.", "Our own correction for the longest sound waves, which phono3py's mesh samples poorly, gives 6% of the conductivity.", "The grains' walls are taken to scatter every phonon. The conductivity in grains includes 0.36 W/(m K) of tunnelling, which was calculated again with the walls' scattering added to the modes' widths. The values by axis within one grain include tunnelling.", "Tunnelling isn't calculated again for the mean values without four-phonon scattering and with one isotope of each element, but is held at 0.36 W/(m K).", "By the fitted force constants, the lowest optical mode at Γ is 41 cm⁻¹, with 45% of its kinetic energy on S (21% on S3 and 16% on S4), 34% on Sr and 21% on Al (12% on Al2); and the lowest mode of the waves that double the cell, at q = (1/2, 0, 0), is 19 cm⁻¹, with 50% of its kinetic energy on S (16% on S3 and 15% on S2), 29% on Sr and 22% on Al (12% on Al2). Under 40 cm⁻¹ the fit can be off by tens of cm⁻¹, and can hide a weak instability. A mode can be low because its atoms are heavy, so these shares needn't show which atom is held most loosely.", "At 600 K its phonons are strongly damped. Heat then also shifts their frequencies, which is left out, and can change the value by a third or more.", "A separate calculation of its harmonic spectrum, by frozen waves, found no imaginary mode at its own wavevectors."]}, "run_times": {"this_property": ["Drawing of randomly displaced supercells: 2 s on 4 vCPUs (AMD EPYC).", "r²SCAN single point, 74 runs: from 7 s (72 atoms, 4 k-points) to 43 s (120 atoms, 8 k-points) on 16 vCPUs (AMD EPYC), summing to 19 min.", "r²SCAN DFPT permittivity and Born charges with their ground state (24 atoms, 18 k-points, further k-points of its own for the field's response): 28 s on 16 vCPUs (AMD EPYC).", "phono3py and FourPhonon, phonon Boltzmann transport with three-phonon scattering and randomly sampled four-phonon processes, after a fit of force constants to given forces (24 atoms, 243 three-phonon q-points): 8.8 min on 16 vCPUs (AMD EPYC).", "Together these used 7.7 vCPU-hours."]}}